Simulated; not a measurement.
{"property": "core-level binding energies and their shifts (XPS)", "surface": "Ru(0001), with a quarter layer of O in hcp hollows (2×2)", "species": "H2Se (hydrogen selenide), adsorbed whole. Its Se is bonded to 1 Ru of the surface.", "structure_from": "r²SCAN+rVV10 in our DFT code relaxed it, after a search with a learned potential. It's the lowest structure found in which the adsorbate stays whole, but the search also met a lower product of a reaction. In that functional it lies at -1.45 eV from the clean slab and the free adsorbate.", "series": ["Core levels after adsorption of the hydrides of Ge, As, Se and Br on Ru(0001), with a quarter layer of O in hcp hollows (2×2), changing the element", "Core levels after adsorption of the hydrides of group 16 on Ru(0001), with a quarter layer of O in hcp hollows (2×2), changing the element", "Core levels after adsorption of H2Se on the metals, nitrides and oxides that meet in selective deposition, changing the surface", "Core levels after adsorption of H2Se on Ru(0001), changing how the surface is ended"], "slab": "The slab was cut from the bulk crystal, with 4 atomic layers. The lowest 2 are held at the bulk's places. Here its cell has 64 Ru, 4 O, Se and 2 H in all, on 1.01 nm², which makes 0.99 of the added species per nm².", "definition": "A binding energy is the energy that takes one electron out of that atom's core shell, with the other electrons relaxed and the nuclei held, as in the main line of an X-ray photoelectron spectrum (XPS). It counts from the Fermi level. For a shift from a gas, the clean face's work function is added. A shift is this line less the other, so that a positive one is a higher binding energy. Its initial-state part is the change in the depth of the shell's Kohn–Sham level without a hole, and its final-state part is the rest, which is negative where the hole is better screened. Satellites, multiplets and vibrations are left out.", "method": "Plane-wave PAW DFT in VASP 6.6.1, in r²SCAN, RPBE and PBEsol, all on that one structure, with a cutoff of 450 eV, real-space projectors, Gaussian smearing of 0.15 eV, a shifted 3×3 mesh, and the Coulomb kernel cut off across the vacuum. The PAW files are Ru, O, Se_GW and H. Each energy is the difference of two self-consistent total energies, with and without the hole (ΔSCF). The hole is spherical and has no spin, and the rest of the core is frozen. The runs have no spin. The electron goes to the Fermi level. Our own classical correction, for a charge and its mirror image with the calculated dipole, takes out the repulsion of the hole's periodic images. Charges are Bader's, from critic2, and count the hole's own. They're only a rough guide to a shift, since a hole makes its atom's basin swell, and the border between two atoms of one element moves easily. So a species' gain of Bader electrons overstates what the hole draws from the slab, most of all where its atom is bonded to the surface. A bond here is a distance within about 0.4 Å of the sum of two covalent radii.", "scale": "The calculation gives only differences, so each functional is made to match one measured line of each element, which no shift depends on: Se 3d5/2 at 53.1 eV from the Fermi level in 2H-NbSe₂ (as given by Merentsov et al., 2023); Ru 3d5/2 at 280 eV from the Fermi level in ruthenium (as given by the X-Ray Data Booklet).", "known_errors": "Our lab check was on faces of metals, clean and with atoms or small molecules. r²SCAN missed 19 measured shifts of the substrate's own top atoms by 0.07 eV on average, or 20% of their mean size (RPBE by 0.06 eV and PBEsol by 0.06 eV), and by 0.1 at most, and had the right sign in 15 of the 15 of 0.2 eV or more. It missed 34 binding energies by 0.20 eV on average, or 0.05% (RPBE by 0.26 eV and PBEsol by 0.27 eV), and by 0.7 at most. In a change of those from one species or surface to another it missed by 0.29 eV, or 23% of the changes' mean size. That met our own marks. It had no case like this one, with such a species on this sort of substrate, so these values' errors may be larger. The scale of Se is set in a metallic crystal, and carries over to other materials less well. On such scales r²SCAN's binding energies of gases were off from measurements by -0.1 to +0.1 eV for Sn, -1.2 to -0.3 eV for Ti, -1.1 to -0.3 eV for Cr, +0.3 to +0.4 eV for Fe and +0.2 to +0.9 eV for Co (at most 0.3%), and no other element was tested. A distance between such a line and another element's has that error too, and shifts between like compounds should be surer. On the molecules by which we chose the PAW files, r²SCAN's shifts differed on average from those of all-electron PySCF, whose whole core relaxes, by 0.03 eV for Se (2%; 2 molecules; 0.03 eV in the final-state part alone) and 0.34 eV for Ru (5%; 3 molecules; 0.07 eV in the final-state part alone). In tests on Al, Cu or Ru, a line moved by 0.02 eV on average and 0.07 at most with the holes twice as far apart, at the same coverage (6 holes, in PBEsol); by 0.01 eV on average and 0.02 at most with a finer k-mesh (6 holes, in PBEsol); by 0.04 eV on average and 0.14 at most with a cutoff of 600 eV and exact projectors (6 holes, in r²SCAN). At the top of a tall species the holes' distance moved one by 0.11 eV. No thicker slab of a metal was tested. No shift of a surface species from a free molecule was checked against measurements, and such a one also has the error of the face's vacuum level. The lines are for this coverage, and include the field of the species in the other cells. In three PBEsol tests outside metals, a quarter of the coverage moved a line by 0.14 to 0.37 eV, or 14 to 27% of the species' change to the vacuum level. A line also depends on its structure: bonds 0.02 Å shorter moved one molecule's Hf 4f by 0.22 eV.", "substrate": {"about": "Its own lines are of a hole in a supercell of 96 atoms of the bulk crystal, at the slab's calculated lattice. The scales' crystals have lattices of their own, so even a pure metal's line can differ a little from the one that sets its scale.", "binding_energy_eV": {"Ru 3d5/2": {"r²SCAN": 279.99, "RPBE": 280.0, "PBEsol": 279.99}}, "clean_face's_work_function_eV": {"r²SCAN": 5.21, "RPBE": 5.02, "PBEsol": 5.3}, "work_function_with_the_species_in_r²SCAN_eV": 4.62}, "lines": [{"line": "Se 3d5/2", "atom": "Se1", "which_is": "Se in H2Se, bonded to 2 H, and to Ru of the surface", "atoms_like_it_with_itself": 1, "bond_lengths_ang": {"H": [1.48, 1.48], "surface Ru": [2.52]}, "height_over_the_clean_face's_outermost_heavy_atom_ang": 1.3, "binding_energy_eV": {"r²SCAN": 56.01, "RPBE": 55.84, "PBEsol": 55.7}, "shifts": [{"from": "free H2Se's Se bonded to 2 H", "eV": {"r²SCAN": -1.25, "RPBE": -1.42, "PBEsol": -1.21}, "initial-state_part_in_r²SCAN_eV": 1.97, "final-state_part_in_r²SCAN_eV": -3.22}], "in_r²SCAN": {"bader_charge_without_and_with_the_hole_e": [0.25, 0.16], "species'_gain_of_bader_electrons_with_the_hole": 0.66, "correction_for_the_hole's_images_already_included_eV": -0.02}}, {"line": "Ru 3d5/2", "atom": "Ru2", "which_is": "surface Ru bonded to 9 Ru, and to Se of the species", "atoms_like_it_with_itself": 1, "bond_lengths_ang": {"Ru": "2.58 to 2.72", "species Se": [2.52]}, "height_over_the_clean_face's_outermost_heavy_atom_ang": -1.2, "binding_energy_eV": {"r²SCAN": 279.63, "RPBE": 279.66, "PBEsol": 279.67}, "shifts": [{"from": "the substrate's own line", "eV": {"r²SCAN": -0.37, "RPBE": -0.34, "PBEsol": -0.32}, "initial-state_part_in_r²SCAN_eV": -0.39, "final-state_part_in_r²SCAN_eV": 0.02}], "in_r²SCAN": {"bader_charge_without_and_with_the_hole_e": [0.0, -0.29], "correction_for_the_hole's_images_already_included_eV": 0.0}}], "agreement_of_the_functionals": {"shifts_whose_sign_they_agree_on": 2, "shifts_whose_sign_they_disagree_on": 0, "their_mean_span": "0.13 eV, or 16% of the shifts' mean size"}, "clean_face's_top_atoms'_binding_energies_in_r²SCAN_eV": ["Ru bonded to O and 9 Ru, 1.1 Å deep: 280.10", "Ru bonded to 9 Ru, 1.2 Å deep: 279.49", "Ru bonded to 12 Ru, 3.2 Å deep: 280.20"], "structure": {"about": "In Å, with z along the outward normal. The atoms with lines are numbered, and the rest of the species and the slab's nearest atoms follow.", "cell_ang": [[10.788, 0.0, 0.0], [-5.394, 9.343, 0.0], [0.0, 0.0, 20.0]], "atoms": ["Se1 0.00 0.00 0.00", "Ru2 -0.11 0.06 -2.52", "H -1.38 -0.43 0.34", "H -0.32 1.40 0.34", "O -2.80 -1.50 -1.33", "O -0.10 3.17 -1.32", "Ru -1.48 0.85 -4.56", "Ru -0.10 -1.53 -4.56", "Ru 1.27 0.85 -4.56", "Ru -2.81 0.15 -2.48", "Ru -1.53 2.36 -2.48", "Ru -1.38 -2.33 -2.47", "Ru 1.33 2.36 -2.47", "Ru 1.17 -2.33 -2.47", "Ru 2.60 0.15 -2.47", "O 2.60 -1.50 -1.34"]}, "run_times": ["the ground state of a slab in VASP, in PBEsol and then RPBE and then r²SCAN (71 atoms): 1,472 s on 16 vCPUs (AMD EPYC).", "a core hole of a slab in VASP, in PBEsol and then RPBE and then r²SCAN, 2 runs (71 atoms): 1,577 to 1,902 s each on 16 vCPUs (AMD EPYC, Intel Xeon)."]}